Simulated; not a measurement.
{"material": "amorphous SiO₂/largely crystalline HfO₂ with an oxide layer of 50% Ge and 50% Sr", "family": "dipole layers between amorphous silica and largely crystalline hafnia", "design": {"dopant": "Ge", "codopant": "Sr", "share": 50}, "added_cations_1e14_per_cm2": {"Ge": 3.63, "Sr": 3.63}, "method": "Learned potentials made this structure. NEP89 quenched the two films, and PET-MAD relaxed them, and then, with every mass set to 25 u, melted the middle of the stack at 5000 K, held it at 3200 K for 4.5 ps, cooled it to 1400 K in 9 ps and then to 100 K, and relaxed it. r²SCAN at 500 eV (PAW, Γ point, dipole correction) then relaxed it for up to 12 steps, towards 0.12 eV/Å. Atoms tagged 0 stayed where the potentials put them, and those tagged 2 moved as one body. The undoped stacks' and crystalline oxides' values were calculated beforehand in the DFT code, with the same PAW files. A threshold shift is the vacuum step of a blank, which is the same stack with a layer of HfO₂, less this stack's.", "check_against_measurements": "This method missed its check: for six elements, differences between mean shifts were 0.32 V off, where 0.25 was allowed and predicting no change gives 0.44. That supports a large change's direction, and not its size. The other quantities are unchecked. No measured shift was compared for Ge. Measured with Sr alone, in other stacks: the most negative of five caps of unknown dose (Kirsch et al., Applied Physics Letters, 2008), whose shifts were 0.25 to 0.6 V in size (Sivasubramani et al., VLSI Symposium 2007).", "limits": "There is no silicon channel, gate metal or fixed charge, and the layer was put at the interface by hand. The potentials have no explicit long-range electrostatics. PET-MAD's energies favour large dipoles more than r²SCAN's do, so it probably exaggerates differences between layers. The slab's free faces can set its gap. The melt's height is fixed by an assumed volume for each oxide, which the added thickness mostly repeats.", "note": "This is one small glass. Its step scatters from glass to glass by 0.6 to 1.2 V, depending on the layer, so only the mean of many is a prediction. A state's shares are as the DFT code divides it among the atoms, and another division would give other shares.", "zero_of_the_shifts": "The blank only adds HfO₂ to HfO₂, which should shift nothing, yet its vacuum step lies 0.26 ± 0.05 V from that of the stack with no layer, for an unknown cause. So the zero of these shifts is unsure by about that much, and those from the blank were mostly more negative than the measured ones.", "threshold_shift_of_all_cells_V": {"mean": -0.64, "standard_error": 0.074, "cells": 128, "mean_from_the_stack_with_no_layer": -0.375}, "r2SCAN": {"vacuum_step_hafnia_less_silica_eV": -0.171, "slab_gap_eV": 3.855, "highest_filled_state_shares": {"Si": 0.01, "O": 0.95, "Hf": 0.0, "Sr": 0.01, "Ge": 0.03}, "lowest_empty_state_shares": {"Si": 0.16, "O": 0.63, "Hf": 0.0, "Sr": 0.03, "Ge": 0.18}, "threshold_shift_V": -1.07, "largest_force_left_eV_per_angstrom": 0.085, "dopants": {"Ge": {"effective_coordination_number": 3.91, "oxygen_bond_angstrom": 1.762, "share_of_its_oxygens_on_Si": 0.53, "share_of_its_oxygens_on_Hf": 0.27}, "Sr": {"effective_coordination_number": 5.26, "oxygen_bond_angstrom": 2.492, "share_of_its_oxygens_on_Si": 0.56, "share_of_its_oxygens_on_Hf": 0.33}}, "Si_O_Si_bridges": 40, "oxygens_on_one_Si": 16, "O_O_bonds": 0}, "structure_from_the_learned_potentials": {"cell_angstrom": [10.5, 10.5, 29.0], "elements": "Si Si O O O O Si Si O Si Si Si O O Si O O O O O Si Si Si O Si Si O O Si Si O Si O O O O O Si Si O O O O O O O O O O O Si O Si O O O Si O O O Si O O O O O O O O Si Si O O O O O Hf Hf Hf O O O Hf O O O O O Hf O Hf O Hf O O O O Hf O O Hf O Hf Hf Hf O O Hf Hf O Hf O O O O O Hf O O O O O Hf Hf Hf O Hf O Hf O O O O O O Hf O O O O O Hf O Hf Sr Sr Sr O O Ge O O O Sr O O O O O O O Ge Ge Ge", "tags": "11101110100010000010101010011111000100001110011001001010010111100110010111211111121212222121212112221222111211222212111221212112221111222222112111111111111111111111", "positions_angstrom": [[3.181, 0.803, 16.376], [8.056, 1.067, 9.165], [2.213, 5.77, 9.498], [2.651, 1.291, 7.168], [9.343, 3.795, 15.21], [1.998, 1.579, 12.932], [2.177, 0.112, 12.384], [8.625, 1.405, 6.059], [6.257, 10.232, 11.784], [2.862, 2.906, 7.099], [1.826, 6.92, 8.452], [10.411, 3.842, 6.009], [3.762, 10.238, 12.799], [6.499, 3.457, 7.332], [7.624, 4.631, 7.376], [4.256, 3.054, 6.177], [7.015, 5.874, 6.552], [8.949, 10.359, 5.636], [8.841, 0.451, 10.512], [7.37, 8.236, 5.511], [10.479, 4.305, 11.013], [3.783, 0.12, 7.206], [2.536, 4.256, 9.86], [3.461, 9.398, 6.175], [0.196, 7.455, 16.237], [7.291, 8.768, 8.717], [8.755, 1.414, 7.702], [10.438, 7.207, 13.089], [0.743, 6.149, 12.246], [7.664, 3.867, 10.157], [0.434, 4.539, 12.597], [3.479, 5.148, 12.616], [2.096, 7.242, 5.306], [6.136, 8.044, 7.827], [7.091, 1.838, 5.573], [1.045, 9.584, 12.915], [9.135, 4.276, 6.922], [0.604, 6.722, 5.793], [6.324, 7.329, 6.363], [3.176, 3.6, 8.557], [3.412, 0.817, 18.039], [6.865, 2.394, 16.457], [7.239, 2.38, 9.658], [7.843, 4.937, 8.94], [9.776, 2.42, 5.427], [7.658, 8.304, 10.259], [4.162, 8.639, 10.85], [1.421, 3.504, 6.592], [3.222, 7.095, 7.628], [0.014, 5.943, 10.774], [3.409, 7.758, 6.15], [8.639, 8.682, 7.758], [4.939, 9.216, 12.204], [4.869, 7.239, 5.642], [2.218, 10.437, 10.758], [10.0, 7.893, 5.528], [8.78, 8.806, 6.109], [1.784, 8.287, 9.356], [7.026, 10.352, 8.965], [5.506, 8.286, 13.313], [10.322, 8.762, 13.518], [4.955, 5.792, 12.74], [1.111, 3.524, 10.179], [5.224, 0.85, 6.981], [3.758, 9.966, 8.667], [10.467, 8.704, 15.137], [3.462, 4.192, 11.206], [0.204, 5.249, 5.172], [0.657, 6.54, 7.41], [2.98, 9.283, 9.902], [5.748, 2.313, 6.46], [9.093, 3.578, 10.861], [5.926, 0.681, 18.177], [6.146, 2.453, 20.149], [7.873, 2.512, 23.822], [6.643, 4.423, 11.24], [7.296, 6.019, 18.452], [4.675, 4.283, 19.73], [4.601, 7.752, 19.676], [5.922, 7.751, 18.189], [0.804, 4.182, 18.154], [2.623, 6.017, 23.816], [9.908, 7.798, 19.659], [10.315, 2.515, 23.765], [0.85, 0.841, 18.263], [7.875, 6.011, 23.817], [2.616, 9.516, 23.82], [10.268, 7.768, 21.808], [9.02, 7.764, 23.395], [8.903, 2.565, 19.972], [6.433, 9.512, 22.295], [0.901, 2.556, 20.179], [9.02, 0.761, 23.397], [0.879, 6.134, 19.927], [7.546, 4.259, 22.005], [8.836, 9.504, 19.988], [2.412, 9.919, 16.278], [3.767, 0.763, 23.395], [5.019, 0.762, 21.81], [7.548, 0.76, 22.009], [2.048, 2.57, 18.454], [5.019, 7.761, 21.808], [3.767, 7.765, 23.392], [3.769, 4.264, 23.397], [9.945, 0.782, 19.703], [3.559, 9.575, 19.839], [6.977, 5.67, 16.284], [1.183, 6.017, 22.289], [7.354, 9.473, 18.527], [6.114, 6.004, 20.153], [6.433, 6.011, 22.294], [7.547, 7.763, 22.007], [5.019, 4.262, 21.812], [10.27, 0.763, 21.809], [0.87, 9.418, 20.078], [10.316, 6.016, 23.762], [2.114, 5.907, 18.262], [6.108, 9.545, 20.161], [3.568, 2.524, 19.877], [2.297, 7.767, 22.001], [2.298, 0.766, 22.004], [8.402, 7.766, 18.192], [6.432, 2.509, 22.295], [7.425, 2.611, 18.51], [1.18, 9.516, 22.29], [8.516, 4.3, 18.179], [4.687, 0.769, 19.766], [10.311, 9.516, 23.764], [1.184, 2.515, 22.292], [2.622, 2.516, 23.821], [3.041, 7.743, 18.225], [3.215, 4.175, 13.853], [8.838, 6.04, 19.933], [5.989, 4.239, 18.26], [5.058, 9.512, 23.762], [9.02, 4.26, 23.392], [5.064, 2.512, 23.769], [5.066, 6.016, 23.768], [7.868, 9.512, 23.828], [2.298, 4.265, 22.005], [3.573, 5.969, 19.876], [9.961, 4.305, 19.677], [10.27, 4.261, 21.807], [2.06, 9.534, 18.335], [7.048, 7.912, 14.945], [4.96, 4.052, 15.959], [4.43, 2.144, 12.721], [2.345, 6.32, 12.372], [9.324, 6.644, 15.88], [7.913, 9.682, 11.391], [2.421, 2.227, 16.282], [3.338, 4.293, 17.982], [4.624, 0.965, 15.566], [1.013, 3.163, 14.553], [6.073, 3.445, 13.84], [7.063, 9.838, 16.315], [8.84, 9.255, 12.898], [0.385, 8.184, 17.756], [1.428, 6.407, 16.334], [8.438, 0.777, 18.286], [7.74, 5.758, 13.706], [8.421, 5.169, 15.359], [6.2, 0.817, 16.397], [6.441, 4.85, 12.936]]}, "structure_after_r2SCAN": {"cell_angstrom": [10.5, 10.5, 29.0], "elements": "Si Si O O O O Si Si O Si Si Si O O Si O O O O O Si Si Si O Si Si O O Si Si O Si O O O O O Si Si O O O O O O O O O O O Si O Si O O O Si O O O Si O O O O O O O O Si Si O O O O O Hf Hf Hf O O O Hf O O O O O Hf O Hf O Hf O O O O Hf O O Hf O Hf Hf Hf O O Hf Hf O Hf O O O O O Hf O O O O O Hf Hf Hf O Hf O Hf O O O O O O Hf O O O O O Hf O Hf Sr Sr Sr O O Ge O O O Sr O O O O O O O Ge Ge Ge", "tags": "11101110100010000010101010011111000100001110011001001010010111100110010111211111121212222121212112221222111211222212111221212112221111222222112111111111111111111111", "positions_angstrom": [[2.63, 0.989, 16.243], [8.02, 1.099, 9.159], [2.201, 5.776, 9.486], [2.651, 1.291, 7.168], [8.929, 3.862, 15.115], [1.748, 1.63, 12.821], [1.984, 0.163, 12.291], [8.625, 1.405, 6.059], [6.079, 10.298, 11.71], [2.862, 2.906, 7.099], [1.826, 6.92, 8.452], [10.411, 3.842, 6.009], [3.563, 10.302, 12.738], [6.499, 3.457, 7.332], [7.624, 4.631, 7.376], [4.256, 3.054, 6.177], [7.015, 5.874, 6.552], [8.949, 10.359, 5.636], [8.756, 0.513, 10.531], [7.37, 8.236, 5.511], [10.344, 4.369, 10.884], [3.783, 0.12, 7.206], [2.437, 4.244, 9.822], [3.461, 9.398, 6.175], [-0.179, 7.532, 16.104], [7.291, 8.768, 8.717], [8.755, 1.414, 7.702], [10.208, 7.305, 12.897], [0.559, 6.259, 12.087], [7.55, 3.88, 10.149], [0.288, 4.651, 12.456], [3.242, 5.238, 12.549], [2.096, 7.242, 5.306], [6.136, 8.044, 7.827], [7.091, 1.838, 5.573], [0.843, 9.636, 12.806], [9.135, 4.276, 6.922], [0.604, 6.722, 5.793], [6.324, 7.329, 6.363], [3.176, 3.6, 8.557], [2.853, 1.008, 17.895], [6.311, 2.607, 16.322], [7.16, 2.397, 9.609], [7.843, 4.937, 8.94], [9.776, 2.42, 5.427], [7.597, 8.329, 10.266], [4.026, 8.66, 10.85], [1.421, 3.504, 6.592], [3.222, 7.095, 7.628], [-0.123, 5.998, 10.595], [3.409, 7.758, 6.15], [8.639, 8.682, 7.758], [4.774, 9.288, 12.187], [4.869, 7.239, 5.642], [2.083, 10.478, 10.664], [10.0, 7.893, 5.528], [8.78, 8.806, 6.109], [1.732, 8.304, 9.306], [7.026, 10.352, 8.965], [5.343, 8.373, 13.3], [10.094, 8.84, 13.392], [4.711, 5.896, 12.603], [0.959, 3.572, 10.032], [5.224, 0.85, 6.981], [3.758, 9.966, 8.667], [10.11, 8.766, 15.002], [3.258, 4.172, 11.218], [0.204, 5.249, 5.172], [0.657, 6.54, 7.41], [2.898, 9.316, 9.871], [5.748, 2.313, 6.46], [8.968, 3.601, 10.878], [5.357, 0.881, 18.025], [5.54, 2.665, 19.985], [7.242, 2.724, 23.668], [6.476, 4.457, 11.161], [6.743, 6.23, 18.305], [4.102, 4.479, 19.574], [4.042, 7.957, 19.529], [5.383, 7.952, 18.047], [0.258, 4.408, 18.026], [1.992, 6.229, 23.661], [9.33, 7.994, 19.496], [9.684, 2.727, 23.611], [0.292, 1.025, 18.124], [7.244, 6.223, 23.663], [1.985, 9.728, 23.665], [9.637, 7.98, 21.654], [8.388, 7.976, 23.24], [8.305, 2.77, 19.831], [5.802, 9.724, 22.14], [0.29, 2.761, 20.011], [8.389, 0.973, 23.243], [0.284, 6.335, 19.808], [6.915, 4.471, 21.851], [8.241, 9.695, 19.82], [1.878, 10.098, 16.133], [3.136, 0.975, 23.241], [4.388, 0.974, 21.656], [6.917, 0.972, 21.854], [1.475, 2.774, 18.306], [4.388, 7.973, 21.654], [3.136, 7.977, 23.238], [3.138, 4.476, 23.242], [9.361, 0.985, 19.541], [2.966, 9.787, 19.711], [6.557, 5.843, 16.125], [0.552, 6.229, 22.134], [6.779, 9.671, 18.372], [5.516, 6.221, 19.995], [5.802, 6.223, 22.139], [6.916, 7.976, 21.852], [4.388, 4.475, 21.658], [9.639, 0.975, 21.655], [0.271, 9.61, 19.908], [9.685, 6.228, 23.608], [1.58, 6.104, 18.167], [5.51, 9.752, 19.998], [2.969, 2.721, 19.731], [1.666, 7.98, 21.846], [1.667, 0.979, 21.849], [7.866, 7.987, 17.967], [5.801, 2.721, 22.141], [6.86, 2.821, 18.375], [0.549, 9.729, 22.135], [7.976, 4.495, 18.018], [4.105, 0.975, 19.615], [9.68, 9.729, 23.61], [0.552, 2.728, 22.137], [1.991, 2.728, 23.666], [2.528, 7.944, 18.086], [2.908, 4.32, 13.808], [8.238, 6.256, 19.768], [5.449, 4.468, 18.118], [4.427, 9.724, 23.608], [8.389, 4.473, 23.238], [4.433, 2.724, 23.614], [4.434, 6.228, 23.614], [7.237, 9.725, 23.673], [1.667, 4.478, 21.851], [2.991, 6.165, 19.744], [9.388, 4.509, 19.526], [9.638, 4.474, 21.652], [1.515, 9.719, 18.21], [6.952, 8.11, 14.901], [4.492, 4.35, 15.831], [4.146, 2.218, 12.852], [2.152, 6.437, 12.24], [8.971, 6.695, 15.782], [7.736, 9.764, 11.345], [1.856, 2.404, 16.156], [2.795, 4.486, 17.844], [4.072, 1.185, 15.429], [0.562, 3.21, 14.372], [5.786, 3.61, 13.787], [6.502, 10.047, 16.164], [8.621, 9.376, 12.848], [-0.083, 8.252, 17.619], [1.082, 6.542, 16.164], [7.874, 0.986, 18.124], [7.487, 5.873, 13.593], [8.018, 5.246, 15.282], [5.652, 1.03, 16.26], [6.195, 4.966, 12.835]]}, "run_times": ["melt and quench of 2 cells with the learned potential PET-MAD, 64 runs (164 atoms): 3,518 to 6,139 s each on 4 vCPUs (AMD EPYC).", "r²SCAN relaxation, 128 runs (164 atoms): 112 to 991 s each on 16 vCPUs (AMD EPYC, Intel Xeon).", "HSE06 single point, 4 runs (164 atoms): 433 to 729 s each on 16 vCPUs (AMD EPYC, Intel Xeon)."]}